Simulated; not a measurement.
{"material": "amorphous Ge₁₉Se₄₇S₂₂Te₁₂", "family": "selector and phase-change alloys", "design": {"base": "Se", "second": "Te", "second_percent": 12, "third": "Ge", "third_percent": 19, "fourth": "S", "fourth_percent": 22}, "nominal_atomic_percent": {"Ge": 19.0, "S": 22.0, "Se": 47.0, "Te": 12.0}, "method": "One cell of this glass, which learned potentials quenched from the melt and DFT then relaxed. One cell's values scatter about the glass's. The melts were cooled under a load, which was chosen to bring six trial glasses near their measured densities. So fast a quench leaves more disorder than a real glass has, and the composition may really crystallise or unmix. VASP then calculated the cells in r²SCAN+rVV10 at one k-point, without spin. A learned potential proposes how the ions follow a strain or a field, and directions in which it slides are pinned. That can leave one cell's modulus a fifth too high. The moduli are Voigt's averages, an upper bound. Neighbours are counted within 0.4 Å of the sum of their covalent radii but not across four-membered rings, and their means are over the atoms. The mean bond length averages each kind of bond's median. The formation energy is from the elements' crystals and molecules, with no correction. The electrons' responses are plain r²SCAN's. The spectrum is of independent electrons on a finer mesh, with the empty bands raised by HSE06's shift. Tauc's line is fitted where α is 100,000 to 400,000 per cm. The index is at 1550 nm, from that spectrum alone. The index leaves out the defects' absorption, below the Tauc gap or under 0.25 eV in r²SCAN. A nearly gapless cell's index can be a fifth from the others'.", "check_against_measurements": {"summary": "Against measurements on chalcogenide films and glasses, this method's mean error, and its root-mean-square error in a change, were: density 3% low and 4% (32 cases, and 1 with no value); Young's modulus 14% low and 20% (32 cases); index 7% high and 11% (18 cases); dielectric constant κ 4% high and 24% (8 cases, and 2 with no value); Tauc gap 22% low and 29% (27 cases). Over amorphous materials of all sorts, they were 1% high and 2% for 50 bond lengths, and 1% high and 13% for 53 coordination numbers. Between like materials the Tauc gap did no better than predicting no change. There were too few cases to judge dielectric constant κ. No formation energy or thermal conductivity was compared.", "properties": {"density": {"bar": "met", "least_change_taken_as_resolved": "10%"}, "Young's modulus": {"bar": "missed, with an error in a change of 20%, against a bar of 13% and 44% for predicting no change", "least_change_taken_as_resolved": "22%"}, "refractive index": {"bar": "missed, with an error in a change of 11%, against a bar of 3.5% and 22% for predicting no change", "least_change_taken_as_resolved": "13%"}, "mean bond length": {"bar": "missed, with an error in a change of 2.7% among films, against a bar of 2% and 22% for predicting no change", "least_change_taken_as_resolved": "4%"}, "mean coordination number": {"bar": "missed, with an error in a change of 13% (15% among films), against a bar of 10% and 69% for predicting no change", "least_change_taken_as_resolved": "17%"}}, "failed": {"Tauc gap, between like materials": "an error in a change of 29%, against a bar of 9% and 24% for predicting no change"}}, "atoms_in_the_cell": {"Ge": 19, "S": 22, "Se": 47, "Te": 12}, "density_g_per_cm3": 4.066, "youngs_modulus_gpa": 14.229, "mean_coordination": 2.4, "mean_bond_length_angstrom": 2.374, "formation_energy_ev_per_atom": -0.093, "static_dielectric_constant": 8.922, "refractive_index": 2.62, "tauc_gap_ev": 1.323, "bulk_modulus_gpa": 12.2, "shear_modulus_gpa": 5.449, "electronic_dielectric_constant": 6.824, "hse06_gap_between_levels_at_gamma_ev": 1.773, "failures": [], "structure_from_the_learned_potential": {"cubic_cell_side_angstrom": 14.429, "positions_angstrom": {"Ge": [[4.651, 14.153, 10.278], [2.235, 9.485, 5.131], [11.354, 7.994, 5.676], [5.087, 3.543, 6.037], [5.459, 8.747, 12.507], [0.47, 13.761, 13.778], [6.946, 14.228, 0.704], [5.525, 1.734, 3.229], [10.027, 4.528, 12.536], [1.513, 6.561, 12.622], [1.989, 5.761, 5.89], [8.064, 7.0, 0.013], [13.849, 11.765, 11.986], [9.059, 1.393, 12.772], [8.909, 9.385, 6.895], [7.801, 0.972, 9.417], [11.556, 9.442, 10.305], [2.46, 12.107, 9.674], [6.927, 0.415, 6.021]], "S": [[4.508, 9.393, 14.391], [3.133, 4.123, 6.961], [10.708, 1.526, 14.263], [9.124, 11.052, 8.383], [10.91, 2.655, 3.945], [3.201, 9.983, 3.161], [9.992, 7.47, 7.368], [6.714, 9.026, 6.94], [5.424, 12.608, 0.801], [3.943, 8.378, 10.841], [13.753, 3.638, 2.386], [7.617, 14.155, 13.005], [5.014, 3.825, 3.833], [4.988, 1.648, 11.374], [2.965, 7.733, 6.365], [0.95, 11.587, 13.602], [8.117, 3.424, 12.877], [6.623, 13.486, 9.455], [13.123, 13.836, 12.412], [0.094, 5.491, 7.102], [7.545, 1.217, 4.049], [4.959, 1.366, 6.557]], "Se": [[8.76, 1.23, 7.287], [6.815, 4.792, 7.052], [1.439, 3.594, 2.898], [11.278, 11.233, 8.699], [6.833, 7.969, 8.944], [11.97, 11.543, 1.403], [12.84, 12.922, 4.545], [9.982, 9.783, 4.781], [6.521, 11.799, 3.899], [3.053, 11.372, 6.33], [8.355, 9.081, 1.153], [6.64, 12.498, 6.224], [14.402, 9.527, 4.416], [3.874, 0.101, 3.798], [2.846, 14.242, 8.719], [6.038, 1.983, 0.956], [3.469, 7.637, 0.964], [11.846, 3.046, 13.102], [10.118, 5.048, 10.215], [1.941, 5.8, 3.529], [3.791, 12.377, 11.65], [6.766, 6.769, 12.465], [13.831, 6.719, 13.642], [0.356, 3.277, 11.282], [11.974, 6.262, 4.176], [13.486, 8.714, 6.53], [12.259, 10.114, 12.473], [5.378, 9.795, 3.777], [0.277, 12.581, 3.18], [3.381, 5.841, 13.937], [6.709, 10.648, 11.783], [13.142, 7.966, 9.347], [2.272, 0.514, 12.758], [3.601, 10.453, 8.408], [0.135, 11.552, 9.73], [8.865, 9.999, 12.399], [1.983, 8.729, 11.774], [8.885, 13.676, 1.975], [0.211, 3.367, 7.756], [1.554, 5.216, 10.632], [9.554, 8.329, 10.84], [6.182, 2.689, 9.823], [12.966, 2.94, 4.446], [6.931, 5.804, 1.734], [12.345, 2.736, 7.486], [9.865, 0.909, 10.602], [10.295, 6.346, 14.02]], "Te": [[5.211, 6.095, 8.646], [1.279, 2.707, 13.588], [0.043, 13.935, 6.301], [3.372, 13.817, 1.421], [12.628, 5.606, 10.31], [9.846, 5.0, 3.589], [8.04, 7.591, 3.277], [10.008, 12.346, 0.046], [11.818, 8.948, 1.783], [12.888, 0.369, 8.293], [0.105, 0.321, 1.737], [14.396, 8.189, 1.356]]}}, "structure_relaxed_by_dft": {"cubic_cell_side_angstrom": 14.411, "positions_angstrom": {"Ge": [[4.639, 14.205, 10.273], [2.178, 9.422, 5.114], [11.307, 7.966, 5.812], [5.032, 3.557, 5.928], [5.425, 8.801, 12.51], [0.572, 13.863, 13.822], [7.049, 14.07, 0.702], [5.513, 1.604, 3.199], [9.943, 4.553, 12.491], [1.461, 6.542, 12.541], [1.994, 5.798, 5.849], [8.057, 7.017, 0.068], [13.884, 11.831, 12.048], [9.04, 1.389, 12.758], [8.884, 9.502, 6.966], [7.825, 0.975, 9.402], [11.557, 9.553, 10.339], [2.444, 12.126, 9.709], [6.868, 0.41, 6.053]], "S": [[4.354, 9.409, 14.339], [3.077, 4.101, 6.867], [10.675, 1.627, 14.259], [9.219, 11.267, 8.333], [10.928, 2.654, 3.65], [3.277, 9.901, 3.201], [9.962, 7.641, 7.582], [6.668, 9.179, 7.127], [5.616, 12.353, 0.917], [3.91, 8.374, 10.844], [13.87, 3.635, 2.184], [7.681, 14.043, 12.963], [4.978, 3.728, 3.71], [5.044, 1.726, 11.345], [2.993, 7.743, 6.381], [1.017, 11.66, 13.658], [8.042, 3.411, 12.81], [6.599, 13.494, 9.429], [13.244, 13.948, 12.397], [0.107, 5.599, 7.089], [7.527, 1.108, 4.05], [4.902, 1.391, 6.526]], "Se": [[8.727, 1.243, 7.252], [6.774, 4.827, 6.903], [1.546, 3.618, 2.783], [11.379, 11.314, 8.669], [6.809, 7.937, 9.017], [11.99, 11.328, 1.517], [12.952, 12.821, 4.554], [9.908, 9.679, 4.781], [6.596, 11.716, 4.081], [2.862, 11.371, 6.324], [8.125, 9.069, 1.255], [6.501, 12.485, 6.366], [14.36, 9.273, 4.302], [3.914, 14.343, 3.791], [2.809, 14.257, 8.733], [6.033, 1.795, 0.916], [3.531, 7.541, 0.93], [11.783, 3.06, 12.978], [10.101, 5.039, 10.152], [2.003, 5.836, 3.486], [3.791, 12.431, 11.671], [6.751, 6.835, 12.497], [13.736, 6.542, 13.502], [0.355, 3.273, 11.042], [11.967, 5.972, 4.775], [13.469, 8.758, 6.537], [12.265, 10.189, 12.531], [5.389, 9.738, 3.948], [0.385, 12.549, 3.157], [3.343, 5.802, 13.818], [6.671, 10.704, 11.753], [13.075, 7.981, 9.38], [2.353, 0.745, 12.887], [3.558, 10.487, 8.392], [0.154, 11.474, 9.805], [8.803, 10.079, 12.469], [1.919, 8.721, 11.723], [9.03, 13.679, 1.957], [0.076, 3.438, 7.629], [1.559, 5.254, 10.51], [9.53, 8.48, 10.842], [6.233, 2.722, 9.762], [12.974, 2.933, 4.213], [7.104, 5.622, 1.761], [12.209, 2.902, 7.177], [9.881, 0.901, 10.589], [10.283, 6.393, 13.955]], "Te": [[5.226, 6.056, 8.6], [1.055, 2.842, 13.469], [0.009, 13.951, 6.388], [3.552, 13.514, 1.428], [12.598, 5.605, 10.278], [9.922, 5.08, 3.434], [8.046, 7.454, 3.375], [10.214, 12.347, 0.051], [11.612, 8.729, 1.762], [12.652, 0.554, 8.128], [0.169, 0.37, 1.817], [14.108, 7.731, 1.455]]}}, "run_times": ["melt and quench on a learned NEP in LAMMPS, and an anneal on PET-MAD-S 1.6, 6 runs (100 atoms): 669 to 702 s each on 4 vCPUs (Intel Xeon).", "r²SCAN+rVV10 relaxation in VASP, 6 runs (100 atoms): 586 to 2,156 s each on 16 vCPUs (AMD EPYC, Intel Xeon).", "r²SCAN response to a field in VASP, 4 runs (100 atoms): 1,175 to 2,060 s each on 16 vCPUs (AMD EPYC, Intel Xeon).", "r²SCAN+rVV10 force constants in VASP, 4 runs (100 atoms): 588 to 772 s each on 16 vCPUs (AMD EPYC, Intel Xeon).", "r²SCAN+rVV10 elastic constants in VASP, 6 runs (100 atoms): 886 to 1,563 s each on 16 vCPUs (AMD EPYC, Intel Xeon).", "HSE06 levels in VASP, 4 runs (100 atoms): 143 to 234 s each on 16 vCPUs (AMD EPYC, Intel Xeon).", "r²SCAN optical spectrum in VASP, 4 runs (100 atoms): 393 to 608 s each on 16 vCPUs (AMD EPYC, Intel Xeon)."]}